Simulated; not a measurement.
{"what": "Modifying a surface, as before an etch: added H, on bare Si₀.₅Ge₀.₅(100), with buckled dimers (p(2×2))", "coverage": "12 H atoms in the cell, which is 9.8 per nm², or 3/2 for each (1×1) cell of the unreconstructed face", "series": "The coverage changes, through 2, 4, 6, 8, 10, 12 and 16 in the cell.", "method": "Plane-wave PAW DFT in our DFT code, with a smooth cutoff centred on 570 eV, a Γ-centred 3×3 mesh, a dipole correction, and Gaussian smearing of 0.02 eV, extrapolated to zero. Slabs and gases were relaxed in r²SCAN+rVV10. RPBE, rev-vdW-DF2 and HSE06 are single points on the r²SCAN+rVV10 structures and lattice, and of those only rev-vdW-DF2 has dispersion. The cell keeps the untreated lattice, so a modified layer can be strained. Energies have no zero-point, thermal or spin–orbit terms, and none is a barrier. Each slab's energy had a search for lower electronic states, spin-polarised ones included (a lighter one in HSE06). Each gas is the lowest of a few shapes, in each functional's own lowest spin, which needn't be the measured ground state.", "starting_surface": "Ge₂₈H₁₆Si₂₈, over 122.5 Å². The slab was cut from the bulk crystal, with 7 atomic layers and an H-capped back. The lowest 2 layers and their H are held. The alloy is one random arrangement, with each layer half Ge and every dimer Si–Ge, whereas Ge gathers at a real face.", "search": "Basin hopping with short anneals, on the learned potentials PET-MAD-XS and PET-MAD-S (1.6), which have no spin, tried 8,448 structures, with the added atoms on the surface, in its bonds and beneath it. From the lowest, 400 more were tried on another learned potential. The lowest structures with other added elements were also tried here, first on a learned potential. The surface's own atoms could move, but none was added or lost. A structure didn't count if a molecule had come off (but for a hydride that hydrogen bonds hold), if two like added atoms had bonded, if one lay among the held atoms, or if it stood over 6 Å above the starting top. In a rebuilt layer Si and Ge could change places, so its mean, and its step from a plain overlayer, can include that gain. DFT calculated 20 of them and relaxed 10, with PET-MAD-S choosing the optimiser's steps. The lowest in this cell needn't be the real surface's form, nor one that it can reach.", "known_errors": "This kind's check against measurements passed for structures, and missed for energies and levels. In r²SCAN+rVV10, 25 bond lengths of adatoms on metals, Si and Ge were off by a mean 1.3% (0.03 Å), and the commonest site was right in all 30 layers, though for I on Ni(100) the lowest structure was a rebuilt one, and not the measured overlayer. It overbound H, O, Cl and I on metals by a mean 12% of the bond to the free atom (0.41 eV in 14 cases, against a mark of 8%), and by 28% in the four with a halogen. On those 14, rev-vdW-DF2 erred by 12% and RPBE by 5%. They take the lowest calculated coverage, which can be below the measured one. In r²SCAN+rVV10, eight changes of a work function, ionisation energy or electron affinity were off by a mean 38% (0.51 eV, against a mark of 25%), and 11 of 12 measured signs were right. The largest error was 87% (2.6 eV), for O on diamond, where the search found a rebuilt layer that the real surface needn't have. No binding energy was checked on a semiconductor. Against nine measured enthalpies of reactions among main-group gases, the bare electronic energies were off by a mean 2% (0.16 eV) in r²SCAN+rVV10, 8% in RPBE, 5% in rev-vdW-DF2 and 2% in HSE06. Against four of tungsten's fluorides, which also lack spin–orbit coupling, r²SCAN+rVV10 overbound by a mean 7% (0.9 eV). Removal energies haven't been checked against measurements, and aren't etch rates. They can jump by several eV between coverages, with how well the hole heals. Of about 1,600 whose remaining atoms another calculation also reached, a fifth were over 10% lower with the rest in its lowest known form. RPBE's removal energies can be far below the others'. In one test each on Si, TiN and HfO₂, relaxing the slabs in RPBE at its own volume raised them by 1, 5 and 19% (up to 0.65 eV), which closed under a fifth of that difference. A second search, twice as hard and from another seed, ended over 0.05 eV a cell above or below the first in 3 of 78 plain overlayers, and in 33 of 76 rebuilt layers. Those 33 differed by a median 3% of the mean reaction energy (0.04 eV), and four by over 10%. On the same structures and one k-point, VASP differed from our DFT code by a mean 0.7% in both 173 reaction energies (0.01 eV) and 100 removal energies (0.03 eV). Lower structures can still have been missed. A rebuilt layer's shift of levels depends on the structure that its search ended in, which all the methods share. In 76 such layers a second search moved it by a mean 22% (0.24 eV) in r²SCAN+rVV10, and by up to 2 eV, with a change of sign. It moved 78 plain overlayers' shifts by a mean 4%, and seven of those by 0.05 to 0.5 eV.", "lowest_structure_in_r²SCAN+rVV10": "Back bonds broken in the cell: 4. Added atoms that lie beneath a neighbour: 0. Atoms other than H, N, O, S and halogens that lie over 1.2 Å from the starting places that they best match: 2 Ge (up to 1.5 Å) and 2 Si (up to 1.8 Å). New bonds among the surface's own atoms: 2 Ge–Si.", "reaction_energies_eV (negative is downhill)": [{"reaction": "1/2 H₂(g) → H(surface)", "mean_from_the_starting_surface": {"r²SCAN+rVV10": -0.59, "RPBE": -0.38, "rev-vdW-DF2": -0.46, "HSE06": -0.58}, "methods_on_its_sign": "they agree", "mean_from_10_to_12_in_the_cell": {"r²SCAN+rVV10": -0.08, "RPBE": 0.06, "rev-vdW-DF2": -0.05, "HSE06": -0.04}}, {"reaction": "H(g) → H(surface)", "mean_from_the_starting_surface": {"r²SCAN+rVV10": -2.93, "RPBE": -2.66, "rev-vdW-DF2": -2.89, "HSE06": -2.84}, "methods_on_its_sign": "they agree"}], "taking_off_an_atom": {"about": "The energy to take one atom of the surface into the gas, alone or with ligands from within 5 Å. PET-MAD-S ranked up to 12 unlike atoms that have enough within that reach, mostly with only their own and the nearest others, and DFT relaxed what the easiest of those left behind. That had no further search, so each value is an upper bound on its reaction's energy in this cell. A lone atom was taken from a modified site. Bonds and moves are net changes, since a like atom can drop into the hole. Only these products were tried.", "from_this_surface": [{"leaves_as": "SiH₂(g)", "its_unpaired_electrons_in_r²SCAN+rVV10": 0, "energy_eV": {"r²SCAN+rVV10": 4.45, "RPBE": 3.27, "rev-vdW-DF2": 3.82, "HSE06": 4.16}, "methods_on_the_sign": "they agree", "bonds_cut": {"Ge–Si": 2}, "its_ligands": "It had 2 of its 2 ligands already.", "atoms_tried": 11, "largest_move_of_the_rest_Å": 0.43}, {"leaves_as": "GeH₂(g)", "its_unpaired_electrons_in_r²SCAN+rVV10": 0, "energy_eV": {"r²SCAN+rVV10": 3.98, "RPBE": 2.73, "rev-vdW-DF2": 3.35, "HSE06": 3.69}, "methods_on_the_sign": "they agree", "bonds_cut": {"Ge–Ge": 2}, "its_ligands": "It had 2 of its 2 ligands already.", "atoms_tried": 10, "largest_move_of_the_rest_Å": 0.38}, {"leaves_as": "SiH₄(g)", "its_unpaired_electrons_in_r²SCAN+rVV10": 0, "energy_eV": {"r²SCAN+rVV10": 3.38, "RPBE": 2.04, "rev-vdW-DF2": 2.65, "HSE06": 3.18}, "methods_on_the_sign": "they agree", "bonds_cut": {"Ge–Si": 2, "Ge–H": 2}, "net_bonds_gained_by_the_rest": {"Ge–H": 1}, "its_ligands": "It had 2 of its 4 ligands, and took 2 from other atoms.", "atoms_tried": 11, "largest_move_of_the_rest_Å": 1.47, "with_the_rest_in_its_lowest_known_form": {"about": "Another calculation reached a lower structure of the remaining atoms, by taking SiH₂ off the surface with added H (10 in the cell). Getting there from this one may take several hops, which weren't calculated.", "energy_eV": {"r²SCAN+rVV10": 2.24, "RPBE": 1.2, "rev-vdW-DF2": 1.88, "HSE06": 1.99}}}, {"leaves_as": "GeH₄(g)", "its_unpaired_electrons_in_r²SCAN+rVV10": 0, "energy_eV": {"r²SCAN+rVV10": 3.59, "RPBE": 2.24, "rev-vdW-DF2": 2.94, "HSE06": 3.33}, "methods_on_the_sign": "they agree", "bonds_cut": {"Ge–Si": 3, "Ge–Ge": 1, "Ge–H": 2, "Si–H": 2}, "net_bonds_gained_by_the_rest": {"Si–Si": 2}, "its_ligands": "It had none of its 4 ligands, and took 4 from other atoms.", "atoms_tried": 9, "largest_move_of_the_rest_Å": 1.93, "with_the_rest_in_its_lowest_known_form": {"about": "Another calculation reached a lower structure of the remaining atoms, by taking GeH₂ off the surface with added H (10 in the cell). Getting there from this one may take several hops, which weren't calculated.", "energy_eV": {"r²SCAN+rVV10": 2.18, "RPBE": 1.05, "rev-vdW-DF2": 1.8, "HSE06": 1.9}}}], "from_the_starting_surface": [{"leaves_as": "Si(g)", "its_unpaired_electrons_in_r²SCAN+rVV10": 2, "energy_eV": {"r²SCAN+rVV10": 5.72, "RPBE": 4.77, "rev-vdW-DF2": 5.21, "HSE06": 5.53}, "methods_on_the_sign": "they agree", "bonds_cut": {"Ge–Si": 3}, "atoms_tried": 8, "largest_move_of_the_rest_Å": 0.72}, {"leaves_as": "Ge(g)", "its_unpaired_electrons_in_r²SCAN+rVV10": 2, "energy_eV": {"r²SCAN+rVV10": 5.24, "RPBE": 4.19, "rev-vdW-DF2": 4.74, "HSE06": 4.98}, "methods_on_the_sign": "they agree", "bonds_cut": {"Ge–Ge": 3, "Ge–Si": 1}, "net_bonds_gained_by_the_rest": {"Ge–Si": 1}, "atoms_tried": 8, "largest_move_of_the_rest_Å": 2.6}]}, "the_modified_layer": {"about": "All in r²SCAN+rVV10, as means over each group. For the surface's own atoms, two numbers are the values before and after the modification. Bonds are judged by distance. A back bond joins two of the starting surface's atoms, other than H and terminal groups, and counts as broken once it's 25% longer or another atom has gone into it. ICOHP (more negative for a stronger covalent bond, and not a bond energy) and the bond order ICOBI come from our DFT code's own, still provisional projection, and compare only between bonds of the same elements. Bader's charges are left out where their basins are in doubt. Löwdin's depend on the projection, and show only trends.", "added_atoms": [{"atoms": "6 H, bonded to 1 Si", "height_over_those_Å": 1.04, "Bader_charge_e": -0.67, "Löwdin_charge_e": -0.06, "H–Si": {"length_Å": 1.491, "ICOHP_eV": -6.07, "ICOBI": 0.94}}, {"atoms": "6 H, bonded to 1 Ge", "height_over_those_Å": 1.07, "Bader_charge_e": -0.31, "Löwdin_charge_e": -0.03, "H–Ge": {"length_Å": 1.535, "ICOHP_eV": -6.03, "ICOBI": 0.94}}], "lowest_and_highest_added_atom_over_the_starting_top_Å": [0.28, 1.02], "mean_distance_to_the_nearest_like_added_atom_Å": {"H": 2.46}, "the_surface's_atoms": [{"atoms": "2 Ge, bonded to 1 H of the added atoms", "rise_Å": -0.38, "Bader_charge_e": [0.0, 0.1], "change_of_Löwdin_charge_e": 0.19, "back_bonds_an_atom": {"before": 3.0, "kept": 2.0, "broken": 1.0, "new": {"Si": 1.0}}, "kept_back_bonds": {"to": "Ge, Si", "length_Å": [2.491, 2.415], "ICOHP_eV": [-4.65, -5.28], "ICOBI": [0.858, 0.918]}}, {"atoms": "2 Ge, bonded to 2 H of the added atoms", "rise_Å": -0.26, "Bader_charge_e": [0.06, 0.58], "change_of_Löwdin_charge_e": 0.28, "back_bonds_an_atom": {"before": 3.0, "kept": 2.0, "broken": 1.0}, "kept_back_bonds": {"to": "Ge, Si", "length_Å": [2.521, 2.42], "ICOHP_eV": [-4.52, -5.31], "ICOBI": [0.843, 0.928]}}, {"atoms": "2 Si, bonded to 1 H of the added atoms", "rise_Å": 0.46, "Bader_charge_e": [0.02, 0.86], "change_of_Löwdin_charge_e": -0.06, "back_bonds_an_atom": {"before": 3.0, "kept": 2.0, "broken": 1.0, "new": {"Ge": 1.0}}, "kept_back_bonds": {"to": "Ge, Si", "length_Å": [2.348, 2.376], "ICOHP_eV": [-5.82, -5.49], "ICOBI": [0.983, 0.931]}}, {"atoms": "2 Si, bonded to 2 H of the added atoms", "rise_Å": 0.6, "Bader_charge_e": [0.03, 1.48], "change_of_Löwdin_charge_e": 0.02, "back_bonds_an_atom": {"before": 3.0, "kept": 2.0, "broken": 1.0}, "kept_back_bonds": {"to": "Ge, Si", "length_Å": [2.346, 2.366], "ICOHP_eV": [-5.82, -5.52], "ICOBI": [0.981, 0.944]}}], "broken_back_bonds_in_the_cell": 4}, "levels_eV": {"about": "The edges are the highest filled and lowest empty levels on the mesh, from the vacuum over the top face. The whole slab's are often states of its untreated back, so the upper half's take only levels with a third or more of their weight above about the starting slab's middle, and can jump by 1 eV or more as a level crosses that share. They are a thin slab's, which may be surface states, and aren't the bulk's ionisation energy or electron affinity.", "edges": {"r²SCAN+rVV10": {"before": {"whole_slab": [-5.28, -4.82], "upper_half": [-5.28, -4.82]}, "after": {"whole_slab": [-5.06, -3.52], "upper_half": [-5.06, -3.52]}}, "HSE06": {"before": {"whole_slab": [-5.42, -4.61], "upper_half": [-5.42, -4.61]}, "after": {"whole_slab": [-5.27, -3.35], "upper_half": [-5.27, -3.35]}}}, "rise_of_the_vacuum_level_over_the_held_atoms'_potential": {"r²SCAN+rVV10": -0.31, "RPBE": -0.18, "rev-vdW-DF2": -0.18, "HSE06": -0.25}}, "other_structures": {"others_that_r²SCAN+rVV10_relaxed_to_within_0.01_to_0.2_eV_a_cell": 3, "some_with_other_sites_or_bonds (which needn't be the next lowest)": [{"r²SCAN+rVV10_energy_above_this_one_eV_a_cell": 0.38, "added_atoms": "7 H bonded to 1 Si; 5 H bonded to 1 Ge. Broken bonds of the surface's own: 2."}]}, "structure": {"about": "Relaxed in r²SCAN+rVV10, in Cartesian Å, and without its 48 deepest atoms.", "cell": [[11.067, 0.0, 0.0], [0.0, 11.067, 0.0], [0.0, 0.0, 29.0]], "added": ["H 2.99 8.21 12.56", "H 8.11 8.40 12.55", "H 5.63 10.84 12.50", "H 5.45 5.76 12.50", "H 8.90 2.26 12.48", "H 2.10 3.24 12.44", "H 0.54 4.92 12.38", "H 10.50 0.67 12.29", "H 9.98 6.61 11.88", "H 3.85 1.60 11.87", "H 7.17 3.91 11.84", "H 1.05 10.02 11.82"], "others": ["Ge 8.19 2.89 11.28", "Si 10.95 5.65 11.27", "Ge 2.84 2.59 11.27", "Si 0.09 10.98 11.19", "Ge 3.33 7.81 11.12", "Ge 7.77 8.80 11.11", "Si 6.01 10.52 11.10", "Si 5.06 6.08 11.10", "Ge 4.11 4.19 9.95", "Ge 6.94 1.32 9.93", "Ge 1.41 6.88 9.93", "Si 9.64 9.73 9.91", "Ge 9.70 4.17 9.87", "Si 1.38 1.35 9.84", "Si 6.83 6.99 9.83", "Si 4.25 9.62 9.83", "Ge 11.05 8.33 8.56", "Ge 5.54 2.78 8.55", "Si 2.79 11.03 8.54", "Si 8.26 5.57 8.54", "Si 0.03 2.77 8.49", "Ge 8.38 0.04 8.44", "Ge 2.68 5.44 8.44", "Si 5.54 8.31 8.38"]}, "run_times": ["r²SCAN+rVV10 relaxation of the starting surface in our DFT code, with other functionals' single points (72 atoms): 2,432 s on 16 vCPUs (Intel Xeon).", "r²SCAN+rVV10 relaxations of a gas in our DFT code, with other functionals' single points, 8 runs (1 to 5 atoms): 29 to 498 s each on 8 vCPUs (AMD EPYC, Intel Xeon).", "r²SCAN+rVV10 relaxations with the treatment undone, in our DFT code (72 atoms): 304 s on 16 vCPUs (AMD EPYC).", "r²SCAN+rVV10 relaxations of the surfaces that products leave behind, in our DFT code, with other functionals' single points, 2 runs (71 to 79 atoms): 6,464 to 6,706 s each on 16 vCPUs (AMD EPYC, Intel Xeon).", "HSE06 single points in our DFT code, from r²SCAN+rVV10's states, 2 runs (71 to 84 atoms): 4,249 to 8,225 s each on 32 vCPUs (AMD EPYC 9755, Intel Xeon).", "basin hopping on the learned potentials PET-MAD-XS and PET-MAD-S (1.6), 2 runs (84 atoms): 1,598 to 2,103 s each on 16 vCPUs (AMD EPYC).", "random changes to structures, with no calculation, 2 runs: 6 to 7 s each on 4 vCPUs (AMD EPYC).", "relaxations with a learned potential, and not DFT, 4 runs (84 atoms): 1 to 22 s each on one shared H100.", "r²SCAN+rVV10 relaxations of a coverage's candidates in our DFT code, with other functionals' single points (84 atoms): 3,015 s on 16 vCPUs (Intel Xeon).", "a look for atoms to remove, on the learned potential PET-MAD-S (1.6): 111 s on 16 vCPUs (Intel Xeon)."]}